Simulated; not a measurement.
{"reaction": "MoOCl3 → MoOCl2 + Cl", "what": "Loss of Cl from trichlorooxomolybdenum as a radical, in the gas", "about": "Each species is calculated as one uncharged molecule in vacuum, in its lowest form found, whatever its form in a real solid, liquid or vapour. Molecules are chosen to fill series, and some have never been made.", "series": ["Loss of Cl from MOCl3 as a radical, in the gas", "Loss of X from Mo(O)X3 as a radical, in the gas", "Loss of Cl from MoClₙO₄₋ₙ as a radical, in the gas"], "method": {"program": "The DFT code, in Gaussian basis sets, with all electrons and scalar relativity (X2C).", "structures": "Shapes, conformers and spins were searched with the learned potential OrbMol-v2. The lowest few of each spin were then relaxed in PBE0-D3(BJ), which also gave the harmonic vibrations. That used x2c-TZVPPall on C and H, and the energies' basis on other atoms.", "energies": "Single points on those structures, each with a search for lower electronic states, in x2c-TZVPPall (quadruple zeta from K on) with added diffuse functions, and with no counterpoise correction. Open shells are unrestricted, and so is a singlet where that lowers it. Each species has the spin that is lowest in ωB97M-V, which is the main method. ωB97M(2) is a double hybrid. Its second-order term can fail badly for a partly filled d shell, above all in the first row.", "CCSD(T)": "On restricted Hartree–Fock orbitals, in x2c-TZVPPall, plus MP2's change on going to x2c-QZVPPall with added diffuse functions. Hf to Hg instead have cc-pwCVTZ-PP and cc-pwCVQZ-PP, with core potentials. The valence is correlated, with any shells just under it, and the rest is frozen. It isn't extrapolated to a complete basis.", "thermal_terms": "An ideal gas at 1 bar, of rigid rotors with PBE0-D3(BJ)'s unscaled harmonic vibrations. The entropy of modes under about 100 cm⁻¹ is damped by Grimme's formula. Only one conformer counts, so entropies and free energies of floppy molecules are rough. All the methods share these terms, and the spin–orbit shift.", "charges_and_bond_orders": "Intrinsic charges and spin populations come from the DFT code's own form of intrinsic atomic orbitals, and bond orders are Wiberg–Mayer indices in similar orbitals.", "spin_orbit_coupling": "Its shift is that of self-consistent two-component PBE0, in a triple-zeta basis with spin–orbit core potentials on heavy atoms. A light degenerate radical has its first-order lowering instead, and a free F, Cl or Br atom has its hydride's shift plus that lowering (an atom's from the DFT code's built-in PBE atom)."}, "check_against_measurements": "On 30 measured transition metals' bond enthalpies (nearly all to F, Cl or methyl, and none of them to Zr or Hf), ωB97M-V is off by a mean of 18 kJ/mol (4.8%), and passes the marks that were set beforehand. Its changes between like molecules are 23% off, and 47 of the 49 clear ones have the right sign. The other methods' mean errors are PBE0-D3(BJ) 3.7%, r²SCAN-D4 6.2%, ωB97M(2) 5.3%, CCSD(T) 3.8% on 25. CCSD(T)'s leaves out 1 case with a free Cu atom or opposed spins, withheld by a rule made after this check showed that such values can be far off.", "check_of_the_search": "Of 139 random reactions that were searched again, with 2.5 times the effort and other random starts, 0 of 263 species and 2 of 32 saddles came out over 4 kJ/mol lower. The largest fall in a barrier was 41 kJ/mol (13%). The reaction enthalpies moved by a mean of 0.1 kJ/mol (0.04%). That leaves out 1 whose repeat hadn't ended.", "products_less_reactants": {"enthalpy_at_298_K_kJ_per_mol": {"ωB97M-V": 314.5, "PBE0-D3(BJ)": 325.8, "r²SCAN-D4": 348.4, "ωB97M(2)": 325.2, "CCSD(T)": 312.8}, "agreement": "The 5 values agree on its sign. They span 36 kJ/mol, or 11% of ωB97M-V's.", "its_parts_kJ_per_mol": {"ωB97M-V electronic energy": 320.5, "spin–orbit shift": -3.7, "PBE0-D3(BJ) zero-point energy": -4.2, "heating to 298 K": 1.9}, "PBE0-D3(BJ)_entropy_at_298_K_J_per_mol_K": 128, "ωB97M-V_Gibbs_energy_at_1_bar_kJ_per_mol": {"298 K": 276, "500 K": 250, "700 K": 223}, "D3(BJ)_dispersion's_part_of_PBE0's_value_kJ_per_mol": 8.2}, "the_broken_bond_in_PBE0-D3(BJ)": {"ligand": "Cl", "distances_Å": {"Mo–Cl": 2.248}, "bond_order": 0.91, "relaxed_force_constant_N_per_m": 267, "ligand's_intrinsic_charge_e": -0.33, "ligand's_Bader_charge_e": -0.49, "electronic_energy_to_part_the_unrelaxed_fragments_kJ_per_mol": 394, "their_relaxation_afterwards_kJ_per_mol": {"the rest": -62, "the ligand": 0}}, "ceilings_on_the_rate": {"method": "A rough ceiling, as no path was searched: the equilibrium constant, times the rate at which the two products would rejoin if every collision of hard spheres 5 Å across did so, and at most kT/h. A barrier to rejoining, a change of spin or the need to line up makes the real rate lower, perhaps by powers of ten. It's the forward rate alone, in the high-pressure limit, so a small molecule at a reactor's pressure can be far slower, and a surface far faster. The rates aren't checked against measurements, and an error of 10 kJ/mol changes one 8-fold at 300 °C. The methods share their entropies, whose error can be tenfold too, and isn't in the spread.", "200 °C": {"log10_of_the_rate_per_s": {"ωB97M-V": -18.1, "PBE0-D3(BJ)": -19.4, "r²SCAN-D4": -21.9, "ωB97M(2)": -19.3, "CCSD(T)": -17.9}, "spread_across_methods_in_powers_of_ten": 3.9, "in_ωB97M-V": {"set_by": "the products' parting", "ΔH_kJ_per_mol": 314, "log10_of_the_prefactor_of_exp(−ΔH/RT)_per_s": 16.6}}, "300 °C": {"log10_of_the_rate_per_s": {"ωB97M-V": -12.1, "PBE0-D3(BJ)": -13.1, "r²SCAN-D4": -15.2, "ωB97M(2)": -13.0, "CCSD(T)": -11.9}, "spread_across_methods_in_powers_of_ten": 3.2, "in_ωB97M-V": {"set_by": "the products' parting", "ΔH_kJ_per_mol": 314, "log10_of_the_prefactor_of_exp(−ΔH/RT)_per_s": 16.6}}, "400 °C": {"log10_of_the_rate_per_s": {"ωB97M-V": -7.8, "PBE0-D3(BJ)": -8.7, "r²SCAN-D4": -10.4, "ωB97M(2)": -8.6, "CCSD(T)": -7.7}, "spread_across_methods_in_powers_of_ten": 2.8, "in_ωB97M-V": {"set_by": "the products' parting", "ΔH_kJ_per_mol": 314, "log10_of_the_prefactor_of_exp(−ΔH/RT)_per_s": 16.6}}}, "species": [{"species": "MoOCl3", "name": "trichlorooxomolybdenum", "formula": "Cl3MoO", "spin": "doublet", "⟨S²⟩_in_ωB97M-V": 0.755, "starts_relaxed": {"by the learned potential": 16, "by DFT, until clearly higher": 5}, "in_PBE0-D3(BJ)": {"bonds_to_the_centre": [{"ligand": "O", "count": 1, "distances_Å": {"Mo–O": 1.642}, "bond_order": 2.01, "relaxed_force_constant_N_per_m": 916, "ligand's_intrinsic_charge_e": -0.41}, {"ligand": "Cl", "count": 3, "distances_Å": {"Mo–Cl": 2.248}, "bond_order": 0.91, "relaxed_force_constant_N_per_m": 267, "ligand's_intrinsic_charge_e": -0.33}], "angles_degrees": {"Cl–Mo–Cl": [103, 114], "Cl–Mo–O": [104, 115]}, "centre's_charge_e": {"intrinsic": 1.36, "Bader": 2.18}, "centre's_intrinsic_spin_population": 0.85, "dipole_moment_D": 0.84, "highest_filled_level_eV": -7.22, "orbital_gap_eV": 2.99, "zero_point_energy_kJ_per_mol": 18.0, "entropy_at_298_K_J_per_mol_K": 374, "strongest_harmonic_infrared_bands_[cm⁻¹,km/mol]": [[146, 5], [235, 2], [406, 17], [435, 208], [1075, 168]], "atoms_Å": "Mo 0.000 0.000 0.000; O -0.150 -1.288 -1.007; Cl -1.936 0.853 0.760; Cl 0.921 -0.864 1.856; Cl 1.513 1.541 -0.625"}}, {"species": "MoOCl2", "name": "dichlorooxomolybdenum", "formula": "Cl2MoO", "spin": "triplet", "⟨S²⟩_in_ωB97M-V": 2.014, "spins_tried": ["singlet", "triplet"], "electronic_energies_of_other_low_spins_over_this_one_kJ_per_mol": {"broken-symmetry singlet (a mixture of spins, with ⟨S²⟩ = 0.89 in ωB97M-V)": {"ωB97M-V": 25.7, "PBE0-D3(BJ)": 27.3, "r²SCAN-D4": 17.3, "ωB97M(2)": 27.6}}, "starts_relaxed": {"by the learned potential": 34, "by DFT, until clearly higher": 10}, "in_PBE0-D3(BJ)": {"bonds_to_the_centre": [{"ligand": "O", "count": 1, "distances_Å": {"Mo–O": 1.641}, "bond_order": 2.09, "relaxed_force_constant_N_per_m": 911, "ligand's_intrinsic_charge_e": -0.42}, {"ligand": "Cl", "count": 2, "distances_Å": {"Mo–Cl": 2.269}, "bond_order": 0.84, "relaxed_force_constant_N_per_m": 253, "ligand's_intrinsic_charge_e": -0.41}], "angles_degrees": {"Cl–Mo–Cl": [120], "Cl–Mo–O": [120]}, "centre's_charge_e": {"intrinsic": 1.24, "Bader": 1.89}, "centre's_intrinsic_spin_population": 2.03, "dipole_moment_D": 0.13, "highest_filled_level_eV": -7.51, "orbital_gap_eV": 4.01, "zero_point_energy_kJ_per_mol": 13.8, "entropy_at_298_K_J_per_mol_K": 337, "strongest_harmonic_infrared_bands_[cm⁻¹,km/mol]": [[112, 14], [193, 3], [389, 25], [438, 128], [1072, 194]], "atoms_Å": "Mo 0.000 0.000 0.000; O 0.372 -1.596 0.088; Cl -2.048 0.657 -0.720; Cl 1.531 1.564 0.597"}}, {"species": "Cl", "name": "chlorine atom", "formula": "Cl", "smiles": "[Cl]", "spin": "doublet", "⟨S²⟩_in_ωB97M-V": 0.752}], "run_times": ["search over shapes, conformers and spins, with the learned potential OrbMol-v2, 2 runs (4 to 5 atoms): 18 to 24 s each on 4 vCPUs (AMD EPYC, Intel Xeon).", "PBE0-D3(BJ) relaxations and vibrations, in the DFT code, 3 runs (1 to 5 atoms): 5 to 941 s each on 4 vCPUs (AMD EPYC, Intel Xeon).", "single points in four functionals, with PBE0's charges and bond orders, in the DFT code, 4 runs (1 to 5 atoms): 7 to 118 s each on 4 vCPUs (AMD EPYC, Intel Xeon).", "PBE0 single points without and with spin–orbit coupling, in the DFT code, 3 runs (2 to 5 atoms): 3 to 45 s each on 4 vCPUs (AMD EPYC).", "CCSD(T) in a triple-zeta basis, and MP2 in a quadruple-zeta one, in the DFT code, 2 runs (4 to 5 atoms): 71 to 286 s each on 8 vCPUs (AMD EPYC).", "CCSD(T) in a triple-zeta basis, and MP2 in a quadruple-zeta one, in the DFT code (1 atoms): 4 s on 4 vCPUs (AMD EPYC).", "PBE0-D3(BJ) single points of the two unrelaxed fragments, in the DFT code (4 atoms): 8 s on 4 vCPUs (AMD EPYC)."]}